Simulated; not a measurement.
{"formula": "SrZn2As2", "space_group": "Pnma", "property": "orbital make-up of the electronic states", "method": {"name": "r²SCAN, with Löwdin's projections of the states", "program": "our DFT code", "known_error": "In our tests on 61 crystals, our DFT code and VASP agreed within 0.05 eV on a centre and 1 point on a share nine times in ten, but another choice of orbitals often changes a share by 10 to 60% of itself, and typically moves a centre by 0.1 eV, or by 0.3 for an early metal's d and 0.7 for a metal's p."}, "notes": ["Our DFT code projects the states on free atoms' orbitals, made orthogonal by Löwdin's method, and our own script averages over energy, so counts and shares are approximate.", "A shell's centre is the mean energy of the middle 80% of its filled states, over all its element's atoms, and its marks are the means around their 10% and 90% points. Its count includes its share of the bonds, so a formally empty shell has one too.", "In our tests against measurement (in arXiv:1505.05245 and arXiv:2007.11150), r²SCAN put the d states of Zn and Cd 1.6 to 3.2 eV too high.", "Energies are from the valence-band top, and states are counted down to −17 eV. A shell may have gaps between its marks, so its centre is a mean and needn't be a level. Weight in a distant band can pull a mark far out, and the centre too.", "The shares of the highest filled and the lowest empty state are means over any states that are degenerate with them. Those within 0.3 eV can differ, since a flatter band nearby can outweigh that state.", "The empty d shell of Sr is projected on for the shares, and not for the counts.", "The d shell of Sr is wide enough to take in part of the neighbours' states, so its weight in the filled states can be too high."], "caution": "Some of these results are doubtful; see the notes after them.", "values": {"filled_shells": {"Zn 3d": {"electrons_per_atom": 10.0, "centre_eV": -7.56, "lower_mark_eV": -7.8, "upper_mark_eV": -7.2}, "As 4s": {"electrons_per_atom": 1.8, "centre_eV": -11.05, "lower_mark_eV": -11.9, "upper_mark_eV": -6.4}, "As 4p": {"electrons_per_atom": 4.8, "centre_eV": -2.8, "lower_mark_eV": -5.9, "upper_mark_eV": -1.0}}, "shares_within_0.3_eV_of_the_valence_band_top_percent": {"As 4p": 87, "Sr 4d": 5, "Zn 3d": 4, "the rest": 3}, "shares_within_0.3_eV_of_the_conduction_band_bottom_percent": {"Sr 4d": 41, "As 4p": 11, "As 4s": 4, "Zn 3d": 1, "the rest": 43}, "shares_of_the_highest_filled_state_percent": {"As 4p": 89, "Sr 4d": 4, "Zn 3d": 3, "As 4s": 1, "the rest": 3}, "shares_of_the_lowest_empty_state_percent": {"Sr 4d": 43, "As 4p": 11, "As 4s": 2, "Zn 3d": 1, "the rest": 43}}, "structure": {"cell": {"a": 9.914, "b": 4.135, "c": 10.708}, "sites": [["Sr", "4c", 0.2497, 0.25, 0.1824], ["Zn", "4c", 0.4089, 0.25, 0.4508], ["Zn", "4c", 0.4459, 0.25, 0.8897], ["As", "4c", 0.0207, 0.25, 0.8319], ["As", "4c", 0.1599, 0.25, 0.4687]], "relaxed_in": "r²SCAN", "starting_structure": "a calculated one from the Alexandria database"}, "ground_state": {"method": "r²SCAN", "program": "our DFT code", "energy_above_hull_meV_per_atom": 29, "magnetic_order": "none"}, "notes_on_the_results": {"notes": ["The rest of the states lies in shells that aren't named, such as most elements' outer s, or in no orbital, as between the atoms. At the conduction-band bottom it is so large that the named shells are a poor description. Most metals' empty p shells aren't projected on, so their neighbours' counts and shares take in part of that weight.", "The remaining notes are on the crystal's structure and ground state.", "The crystal lies 29 meV per atom above another structure of this formula, one from the Materials Project in space group P-3m1.", "At its size, the gap in r²SCAN is typically 20 to 40% too narrow, by our tests, and can be under half the real one."]}, "run_times": {"this_property": ["Our DFT code, r²SCAN single point with density of states, 2 runs (20 atoms, 63 k-points, 504-point k-mesh for the density of states): 52 to 67 s each on 16 vCPUs (AMD EPYC).", "Of these, the runs added for the analysis of the shells (methods run: r²SCAN) used 18 vCPU-minutes.", "Of these, the runs added for the analysis of the band edges (methods run: r²SCAN) used 14 vCPU-minutes.", "A calculation may also rest on runs that weren't added for it."]}}